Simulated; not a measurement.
{"formula": "Fe2CoPd9", "space_group": "P4/mmm", "property": "magnetic ground state among collinear orders", "method": {"name": "r²SCAN", "program": "dft", "known_error": "On metals of V to Ni other than oxides and halides in our tests, it told rightly whether a magnet has a net moment or is an antiferromagnet in 82 of 96, made strong magnets' net moments 14% too large on average, and gave moments to 13 of 22 that have no magnetic order. Its competing phases and elements may have used any of our builds. Put on one zero, their energies agreed within 0.13 meV per atom in nine of ten, but about one magnetic run in fifty ended in another state."}, "notes": ["The moments are spins alone, and a site's is that within a sphere whose radius is about 0.4 of its atom's shortest bond.", "A label such as Pd1 counts that element's sites, in the structure's order.", "Moments that are too large can reverse the polarisation's sign, as they do in iron.", "r²SCAN puts the magnetic metals Cr, Fe and Co too low in energy beside many of their compounds, so one that has been made can seem unstable, most of all where that element is among its competing phases.", "In our tests r²SCAN made most magnetic metals' net moments too large, a few by over half. A weak moment can be several times too large, and even a large one may not be real."], "caution": "Some of these results are doubtful; see the notes after them.", "values": {"magnetic_order": "ferromagnetic", "kind_of_order_is_decided_in_this_method": true, "net_moment_μB_per_formula_unit": 11.96, "magnetisation_T": 0.81, "site_moments_μB": {"Fe": 3.56, "Co": 2.36, "Pd1": 0.32, "Pd2": 0.34, "Pd3": 0.35, "Pd4": 0.32}, "spin_polarisation_at_fermi_level_percent": -58, "list_of_orders": [{"order": "parallel spins", "energy_meV_per_magnetic_atom": 0}, {"order": "spins opposed in none of the Fe–Fe pairs at 3.85 Å, none of the Co–Fe pairs at 3.87 Å and all of the Fe–Fe pairs at 3.90 Å", "energy_meV_per_magnetic_atom": 47}, {"order": "spins opposed in half of the Fe–Fe pairs at 3.85 Å, all of the Co–Fe pairs at 3.87 Å and all of the Fe–Fe pairs at 3.90 Å", "energy_meV_per_magnetic_atom": 51}, {"order": "Co opposed to Fe (spins opposed in none of the Fe–Fe pairs at 3.85 Å, all of the Co–Fe pairs at 3.87 Å and none of the Fe–Fe pairs at 3.90 Å)", "energy_meV_per_magnetic_atom": 58}, {"order": "spins opposed in all of the Fe–Fe pairs at 3.85 Å, none of the Co–Fe pairs at 3.87 Å and none of the Fe–Fe pairs at 3.90 Å", "energy_meV_per_magnetic_atom": 67}]}, "structure": {"cell": {"a": 3.849, "c": 11.617}, "sites": [["Fe", "2g", 0, 0, 0.3324], ["Co", "1a", 0, 0, 0], ["Pd", "1c", 0.5, 0.5, 0], ["Pd", "2e", 0, 0.5, 0.5], ["Pd", "2h", 0.5, 0.5, 0.3338], ["Pd", "4i", 0, 0.5, 0.1677]], "relaxed_in": "r²SCAN", "starting_structure": "a calculated one from the Alexandria database"}, "ground_state": {"method": "r²SCAN", "program": "dft", "energy_above_hull_meV_per_atom": 30}, "notes_on_the_results": {"notes": ["By their coarse meshes of k-points, the list's energies can be several meV off.", "The polarisation is averaged over about 0.1 eV, and is negative since it favours the minority spin.", "This is the lowest state found from 16 collinear starts. The list's distances and energies, per Fe or Co atom, are from rougher runs with fewer k-points, on the structure relaxed from parallel spins. With the two compared states relaxed and with the full k-points, the best other state lies 53 meV per Fe or Co atom higher. The list leaves out further states, from +57 up."]}}